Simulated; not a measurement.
{"formula": "Ac4IrBr5", "space_group": "Immm", "property": "electric field gradients and quadrupole couplings", "method": {"name": "r²SCAN+rVV10", "program": "dft", "known_error": "These runs use's own PAW data, which differ from the ground state's."}, "notes": ["The gradients are for atoms at rest. Vzz is the tensor's principal value of largest size. A coupling is the size of eQVzz/h, for the isotope's tabulated quadrupole moment Q (Stone, IAEA, INDC(NDS)-0833, 2021). A site's number counts its element's sites in the structure's order.", "Spin–orbit coupling is left out, which can move the gradients at and beside Ir. In our tests it moved some heavy elements' by next to nothing, and Bi's in Bi₂Se₃ by over half.", "We haven't compared a gradient at Ac1 and Ac2 with measurement, so the known error doesn't cover it."], "values": {"sites": {"Ac1": {"Vzz_1e21_V_per_m2": 11.0, "asymmetry": 0.23}, "Ac2": {"Vzz_1e21_V_per_m2": 17.9, "asymmetry": 0.1}, "Ir": {"Vzz_1e21_V_per_m2": -44.3, "asymmetry": 0.51, "Vzz_axis": "along c (towards a neighbouring Ac)", "isotope": "191Ir", "quadrupole_coupling_size_MHz": 874, "highest_NQR_line_MHz": 455}, "Br1": {"Vzz_1e21_V_per_m2": -7.96, "asymmetry": 0.25, "isotope": "79Br", "quadrupole_coupling_size_MHz": 59.4, "highest_NQR_line_MHz": 30.0}, "Br2": {"Vzz_1e21_V_per_m2": 6.66, "asymmetry": 0.3, "isotope": "79Br", "quadrupole_coupling_size_MHz": 49.7, "highest_NQR_line_MHz": 25.2}}}, "structure": {"cell": {"a": 4.255, "b": 8.924, "c": 18.273}, "sites": [["Ac", "4g", 0, 0.2807, 0], ["Ac", "4i", 0, 0, 0.3297], ["Ir", "2c", 0.5, 0.5, 0], ["Br", "2b", 0, 0.5, 0.5], ["Br", "8l", 0, 0.2196, 0.1721]], "relaxed_in": "r²SCAN+rVV10", "starting_structure": "a calculated one from the Alexandria database"}, "ground_state": {"method": "r²SCAN+rVV10", "program": "dft", "energy_above_hull_meV_per_atom": 55, "magnetic_order": "none"}, "notes_on_the_results": {"notes": ["By Löwdin's projections in the DFT code, Ir's d orbitals hold 7.95 electrons, and dxy + dx²−y² − (dxz + dyz)/2 − dz² is +0.08, with z along the axis of Vzz. These counts move charge from anions to cations, so they compare only between sites with like neighbours, and to about 0.03 electron. A positive imbalance makes Vzz more positive, but uneven p orbitals, which aren't counted, often outweigh it.", "The gradient at Ir is less sure than the known error says.", "At Ac1, Ac2, Br1 and Br2, a coarser mesh of k-points may change the gradient by up to a quarter, or by 0.04 × 10²¹ V/m² where it is small.", "The remaining notes are on the crystal's structure and ground state.", "The crystal's relaxation began in space group C2/m with 10 atoms in the primitive cell, and ended within 0.03 Å of the higher symmetry of space group Immm."]}, "run_times": {"this_property": ["r²SCAN+rVV10 single point with electric field gradients (10 atoms, 1,323 k-points): 81 s on 16 vCPUs (Intel Xeon).", "r²SCAN+rVV10 single point with electric field gradients on a coarser k-mesh as a check (10 atoms, 648 k-points): 2.0 min on 4 vCPUs (Intel Xeon).", "r²SCAN+rVV10 single point (10 atoms, 288 k-points): 17 s on 16 vCPUs (AMD EPYC).", "Together these used 34 vCPU-minutes."]}}